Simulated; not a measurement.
{"property": "adsorption energy", "adsorbate": "COS", "adsorbate_name": "carbonyl sulfide", "adsorbate_formula": "COS", "surface": "amorphous SiO₂ with 4.1 OH per nm²", "series": ["Adsorption of COS on hydroxylated amorphous oxides, changing the oxide", "Adsorption of COS on hydroxylated SiO₂, changing its form and face", "Adsorption of COS on the metals, nitrides and oxides that meet in selective deposition, changing the surface"], "definition": "The energy of the slab with one adsorbate, less those of the relaxed clean slab and the free adsorbate, so that a negative one means binding. It has no zero-point, thermal or spin–orbit term.", "method": "Plane-wave PAW DFT, with a dipole correction and Gaussian smearing of 0.01 eV, extrapolated to none. r²SCAN+rVV10 relaxed the slabs at a cutoff of 570 eV with the Γ point. rev-vdW-DF2, RPBE-D3, HSE06-D3 and ωB97M-V are self-consistent single points on those structures, at 510 eV (570 for ωB97M-V). D3 is the dftd3 library's, with zero damping for RPBE and Becke–Johnson damping for HSE06. The free adsorbate is in a box, at Γ. The DFT code's cutoffs are the middle of a smooth edge, and its single points have its search for lower electronic states. The slab's runs have no spin, and that with the adsorbate was tested for a magnetic state.", "slab": "The slab was cut from a glass that the learned potential PET-MAD-S 1.6 quenched from the melt, and that r²SCAN+rVV10 relaxed to zero stress. Its lower part is held, and the cut bonds there are capped with H or OH. That potential chose which silanols to condense, and annealed the top, and r²SCAN+rVV10 then chose among several forms. Its cell has 60 O, 29 Si and 12 H, and one adsorbate on one side, which is 0.69 per nm².", "search": "The learned potential PET-MAD with D3 proposed poses from 80 starts and 24 further moves. DFT took a few steps in 10 trials, and went on to relax 4. The search was for the whole molecule, and didn't look for its reactions, whose products may lie much lower. Starts were put in contact, so a barrier may lie between the gas and a structure here.", "known_errors": "Against 14 measured energies of small molecules on hydroxylated silica, r²SCAN+rVV10 failed our check. It missed them by 0.51 eV on average (95% of their mean), mostly binding too strongly, and changes between like cases by 0.30 eV (326%). The other methods' errors in the energies were 83% in rev-vdW-DF2, 78% in RPBE-D3, 101% in HSE06-D3 and 93% in ωB97M-V. All but one of those cases set a powder against the best site of a small patch of glass, which has deep hollows and strained Si. They leave out additions across a Si–O bond, by a rule made after the first results. On quartz, the one crystal, r²SCAN+rVV10's error was 5%. In 76 adsorptions of molecules on silicon and, less often, its oxide and nitride, mostly weak ones, the mean differences from our values corrected to CCSD(T) were 8% (0.05 eV) for r²SCAN+rVV10, 10% for rev-vdW-DF2, 12% for ωB97M-V, 15% for RPBE-D3 and 17% for HSE06-D3. In 70 random cases, two searches that were at least as thorough as this one differed by over 0.05 eV in five (by up to 1.2 eV, or about 50%), and in a sixth only one of them found a minimum with the molecule whole. So a lower structure is missed in a few per cent or more. In 25 cases, 1.3 to 2 times the area moved the energy by 0.02 eV on average (1%), and 0.19 at most. In 27 cases on nine crystalline faces, a slab half as thick again moved it by 0.01 eV on average (1%) and 0.08 at most, but on rutile TiO₂(110) the thickness moved it by up to 0.3 eV (12%). ", "notes": ["This is one patch of 1.5 nm² of one glass, whose sites differ from each other and from other patches'. It has strained small rings, and hollows about 5 Å deep.", "The energies here count from a higher, metastable form."], "adsorption_energy_eV": {"r²SCAN+rVV10": -0.46, "rev-vdW-DF2": -0.44, "RPBE-D3": -0.44, "HSE06-D3": -0.53, "ωB97M-V": -0.47}, "agreement": "The 5 functionals agree on the sign. They span 0.09 eV, or 20% of r²SCAN+rVV10's value.", "in_r²SCAN+rVV10": {"geometry": {"about": "A bond here is a distance within 0.4 Å of the sum of two covalent radii, or 0.3 Å with H.", "binding": "No atom of it is within bonding distance of the surface. It accepts 1 hydrogen bond.", "hydrogen_bonds_ang": [{"surface O–H···O": 1.9}], "height_of_its_lowest_S_over_the_outermost_O_ang": -0.67, "its_most_changed_bonds_free_and_adsorbed_ang": {"S–C": [[1.557, 1.546]], "C–O": [[1.158, 1.168]]}, "largest_move_in_the_slab_but_for_H_ang": {"O": 0.24}, "shortest_distance_to_its_periodic_images_ang": 9.59}, "parts_of_the_energy_eV": {"straining_the_slab": 0.06, "straining_the_adsorbate": 0.01, "joining_the_two_in_those_shapes": -0.53}, "rVV10's_term_within_the_whole_eV": -0.2, "bader_charges_e": {"net_on_the_adsorbate's_atoms": 0.01, "at_its_closest_bonds_before_and_after": {"surface H (which had bonds to 1 O)": [0.62, 0.65], "adsorbate O (which had bonds to 1 C)": [-1.13, -1.19]}}, "dipole_of_the_free_adsorbate_debye": 0.8, "shift_of_the_vacuum_level_on_adsorption_eV": 0.09, "vibrations": {"about": "Harmonic and unscaled. The slab is fixed. Modes against the surface are rough, and those under 100 cm⁻¹ aren't listed.", "free_per_cm": [2116, 891, 528, 527], "adsorbed_per_cm": [2070, 909, 529, 526], "change_of_zero_point_energy_on_adsorption_eV": 0.02}, "other_relaxed_structures": [{"binding": "No atom of it is within bonding distance of the surface, and it has no ordinary hydrogen bond.", "energy_from_the_same_zero_eV": -0.37}, {"binding": "No atom of it is within bonding distance of the surface. It accepts 1 hydrogen bond.", "energy_from_the_same_zero_eV": -0.37}], "structure": {"about": "In Å, from the slab's nearest atom, with z along the outward normal.", "cell_ang": [[12.048, 0.0, 0.0], [-0.184, 12.041, 0.0], [0.0, 0.0, 28.0]], "adsorbate": ["O 1.27 -1.40 -0.22", "C 2.36 -1.83 -0.27", "S 3.79 -2.42 -0.33"], "nearest_atoms_of_the_slab": ["H 0.00 0.00 0.00", "H -0.60 -3.22 0.52", "O -0.73 0.63 -0.01", "O 6.46 -3.97 -0.89", "O -0.56 -3.98 -0.07", "O 1.91 -0.12 -3.19", "O 2.16 -2.78 -3.61", "O 3.17 -5.12 -2.57", "O -1.10 -2.88 -2.43", "O 7.49 -1.92 0.34", "O 4.98 -6.05 -0.90", "O -0.12 1.45 -2.49"]}}, "orbital_levels_from_the_vacuum_eV": {"about": "A thin slab's edges differ from a thick crystal's, and may be those of either face. An empty level within 1.2 eV of the vacuum is left out.", "r²SCAN+rVV10": {"clean_slab_over_the_whole_zone": {"highest_filled": -8.15, "lowest_empty": -1.94}, "free_adsorbate": {"highest_filled": -7.72, "lowest_empty": -1.66}, "with_the_adsorbate_on_the_mesh": {"highest_filled": -8.16, "lowest_empty": -2.31, "shares_of_those_on_the_adsorbate": [0.83, 0.93]}}, "HSE06": {"clean_slab_over_the_whole_zone": {"highest_filled": -9.09, "lowest_empty": -1.75}, "free_adsorbate": {"highest_filled": -8.29, "lowest_empty": -1.34}, "with_the_adsorbate_on_the_mesh": {"highest_filled": -8.71, "lowest_empty": -1.9, "shares_of_those_on_the_adsorbate": [0.95, 0.9]}}}, "runs_below": "They are those on the slab with its adsorbate, and any that ran out of memory. The references' had like inputs, and are left out with their warnings. The first steps were stopped after six on purpose, which the DFT code can call a failure.", "run_times": ["search for poses with the learned potential PET-MAD-S 1.6.0 and D3 (104 atoms): 716 s on 16 vCPUs (AMD EPYC).", "r²SCAN+rVV10 first steps from several poses in the DFT code, 3 runs (104 atoms): 90 to 214 s each on 8 vCPUs (AMD EPYC).", "r²SCAN+rVV10 relaxation, 4 runs (104 atoms): 114 to 272 s each on 8 vCPUs (AMD EPYC).", "r²SCAN+rVV10 forces at displaced structures, for vibrations, in the DFT code (104 atoms): 405 s on 8 vCPUs (AMD EPYC).", "r²SCAN+rVV10 single point, 4 runs (104 atoms): 90 to 124 s each on 8 vCPUs (AMD EPYC, Intel Xeon).", "rev-vdW-DF2 and RPBE single points (104 atoms): 26 s on 8 vCPUs (AMD EPYC).", "HSE06 single point (104 atoms): 11 s on one H200.", "ωB97M-V single point (104 atoms): 20 s on one H200."]}